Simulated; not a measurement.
{"formula": "PbTi2O6", "space_group": "C2/m", "property": "Seebeck coefficient against doping and temperature", "of": {"carriers": "holes"}, "method": {"name": "Boltzmann equation at a constant relaxation time, on r²SCAN's bands with spin–orbit coupling", "program": "The DFT code and BoltzTraP2 26.3.1"}, "notes": ["BoltzTraP2 interpolated the bands from 413 k-points that symmetry leaves distinct, and misses further points near the edges by about 1 meV.", "Each mass is that of one parabolic band with as many holes and the same conductivity or Seebeck coefficient.", "The values without an axis are for grains of all orientations side by side. In so low a symmetry the axes are the conductivity's principal ones, which are found anew at each doping and temperature.", "While one sign of carrier conducts, the coefficient depends on how the relaxation time changes with energy, and not on its length. The second set of values has scattering in proportion to the density of states, which in doped crystals missed measurements by more, nearly always falling short, and sometimes had the wrong sign.", "Doping only moves the Fermi level in the static crystal's bands, which is crude at 10²¹ per cm³. Phonon drag and polarons are left out, and whether the crystal can be so doped or so heated isn't calculated.", "The remaining notes are on the crystal's structure and ground state.", "The gap in r²SCAN is typically 20 to 30% too narrow, by our tests."], "caution": "Some of these results are doubtful; see the notes after them.", "values": {"net_doping_per_cm3": [1e+18, 1e+19, 1e+20, 1e+21], "seebeck_coefficient_microvolt_per_K": {"300 K": [714, 515, 318, 131], "600 K": [796, 597, 399, 208], "900 K": [828, 647, 449, 254]}, "seebeck_coefficient_with_scattering_by_density_of_states_microvolt_per_K": {"300 K": [679, 481, 284, 98], "600 K": [746, 548, 350, 155], "900 K": [559, 591, 395, 200]}, "seebeck_coefficient_by_axis_microvolt_per_K": {"best conducting": {"300 K": [703, 505, 307, 118], "600 K": [776, 577, 379, 186], "900 K": [804, 622, 424, 229]}, "second": {"300 K": [733, 535, 338, 152], "600 K": [836, 638, 440, 249], "900 K": [864, 686, 488, 292]}, "third": {"300 K": [742, 544, 346, 159], "600 K": [818, 620, 421, 226], "900 K": [846, 666, 468, 272]}}, "conductivity_over_relaxation_time_1e18_per_ohm_m_s": {"300 K": [0.016, 0.16, 1.6, 15], "600 K": [0.013, 0.13, 1.3, 12], "900 K": [0.011, 0.1, 1.0, 9.9]}, "conductivity_over_relaxation_time_by_axis_1e18_per_ohm_m_s": {"best conducting": {"300 K": [0.033, 0.33, 3.2, 29], "600 K": [0.024, 0.24, 2.4, 21], "900 K": [0.018, 0.17, 1.7, 16]}, "second": {"300 K": [0.0074, 0.074, 0.74, 7.7], "600 K": [0.0078, 0.078, 0.78, 7.9], "900 K": [0.0077, 0.076, 0.76, 7.6]}, "third": {"300 K": [0.0069, 0.069, 0.7, 7.6], "600 K": [0.007, 0.07, 0.7, 6.9], "900 K": [0.0063, 0.062, 0.62, 6.1]}}, "undoped_seebeck_coefficient_microvolt_per_K": {"900 K": -431}, "undoped_seebeck_coefficient_with_scattering_by_density_of_states_microvolt_per_K": {"900 K": -779}, "undoped_seebeck_coefficient_by_axis_microvolt_per_K": {"best conducting": {"900 K": -483}, "second": {"900 K": -468}, "third": {"900 K": -194}}, "undoped_conductivity_over_relaxation_time_1e18_per_ohm_m_s": {"900 K": 0.0023}, "undoped_conductivity_over_relaxation_time_by_axis_1e18_per_ohm_m_s": {"best conducting": {"900 K": 0.004}, "second": {"900 K": 0.0019}, "third": {"900 K": 0.0012}}, "undoped_carriers_of_each_sign_per_cm3": {"900 K": 5.2e+16}, "fermi_level_below_the_valence_band_top_eV": {"300 K": [-0.16, -0.1, -0.03, 0.05], "600 K": [-0.36, -0.25, -0.13, 0.01], "900 K": [-0.6, -0.42, -0.24, -0.05]}, "conductivity_mass_in_electron_masses": {"300 K": [1.8, 1.8, 1.8, 1.9], "600 K": [2.2, 2.2, 2.2, 2.3], "900 K": [2.7, 2.7, 2.7, 2.9]}, "seebeck_mass_in_electron_masses": {"300 K": [5.5, 5.5, 5.5, 5.1], "600 K": [5.2, 5.2, 5.2, 5.1], "900 K": [5.1, 5.1, 5.1, 5.0]}, "highest_power_factor_over_relaxation_time_1e10_W_per_m_K2_s": {"300 K": 26, "600 K": 52, "900 K": 64}, "doping_at_that_power_factor_per_cm3": {"300 K": 7e+20, "600 K": 1e+21, "900 K": 1e+21}, "seebeck_coefficient_at_that_power_factor_microvolt_per_K": {"300 K": 163, "600 K": 208, "900 K": 254}, "gap_of_these_bands_eV": 1.42}, "structure": {"cell": {"a": 9.827, "b": 3.657, "c": 6.711, "beta": 115.84}, "sites": [["Pb", "2a", 0, 0, 0], ["Ti", "4i", 0.177, 0, 0.6155], ["O", "4i", 0.0156, 0, 0.6932], ["O", "4i", 0.2899, 0, 0.4145], ["O", "4i", 0.3484, 0, 0.8946]], "relaxed_in": "r²SCAN", "starting_structure": "a calculated one, made by putting other elements into a structure from the Materials Project or the Crystallography Open Database and relaxing it with the learned potential PET-OMat"}, "ground_state": {"method": "r²SCAN", "program": "dft", "energy_above_hull_meV_per_atom": 17, "magnetic_order": "none"}, "notes_on_the_results": {"notes": ["The undoped crystal's own electrons and holes change the coefficient by 10 μV/K or more up to 10¹⁸ per cm³ at 900 K, and the second set's often at heavier doping and lower temperature too. Those values hang on the gap, and on giving electrons and holes the same relaxation time. r²SCAN usually makes a gap too narrow. HSE06 gives these bands a gap of 2.24 eV.", "The bands have a gap of 1.42 eV, against a gap of 1.40 eV without spin–orbit coupling.", "Within 0.3 eV of their top, the valence bands have maxima at the zone-boundary point k = (0.5, 0.5, −0.5) (one valley), at a point near k = (0, 0.28, 0.5) (2 valleys, 0.15 eV lower) and at the zone-boundary point k = (1, 0, 0) (one valley, 0.23 eV lower). Here k is in the reciprocal axes of the conventional cell. Valleys with a barrier of under 15 meV between them count as one.", "The undoped values hang on the gap, and the coefficient above all on the assumption that electrons and holes have the same relaxation time. At 900 K they hold only for a perfect crystal, since a real one's defects can outnumber so few carriers. At 900 K the coefficient can be tens of μV/K off, since the sums count no state over 18 kT from the Fermi level. At 300 and 600 K the gap is too wide for the sums to give them.", "The highest power factor is sought among the dopings of 10¹⁷ to 10²¹ per cm³ that give the coefficient the carriers' own sign, and leave the Fermi level within 0.5 eV of the gap. At 600 and 900 K it is still rising at one of those limits."], "on_the_method": {"known_error": "In our only tests with gaps over 1 eV in r²SCAN, on three oxides and TiCoSb, whose gaps reach 2.2 eV, it fell short of all 14 measured coefficients, typically by a third."}}, "run_times": {"this_property": ["r²SCAN+SOC single point with band energies, 3 runs (9 atoms, 100 k-points): from 11 s (bands at 36 k-points) to 25 s (bands at 301 k-points) on 16 vCPUs (AMD EPYC), summing to 50 s.", "BoltzTraP2, band interpolation and Boltzmann transport (9 atoms, 8 bands, 413 irreducible k-points): 17 s on 4 vCPUs (AMD EPYC).", "BoltzTraP2, band interpolation and search for valleys (9 atoms, 8 bands, 413 irreducible k-points): 11 s on 4 vCPUs (AMD EPYC).", "Together these used 15 vCPU-minutes."]}}